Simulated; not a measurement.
{"formula": "Tl3Fe2Cl9", "space_group": "P-3m1", "property": "relaxed structure and formation energy", "method": {"name": "r²SCAN+U+rVV10 (U = 2.5 eV on Fe)", "program": "our DFT code", "known_error": "On oxides and halides with a U in our tests, it missed measured formation enthalpies by 0.03 eV per atom and volumes by 2% on average. Its competing phases and elements may have used any of our builds. Put on one zero, their energies agreed within 0.13 meV per atom in nine of ten, but about one magnetic run in fifty ended in another state."}, "notes": ["A learned potential took the relaxation's first steps, and DFT finished it. No distortion of lower symmetry was looked for, except any that an order of spins or orbitals brings, so the crystal may be unstable against one.", "The values with spin–orbit coupling rest on a further run, with no atom moved and the spins started along c. All the others leave it out. In our tests on six compounds, our DFT code and VASP differed by 0.01 eV per atom on average in the coupling's effect on the formation energy.", "The hull is built from a list of measured and predicted phases of these elements, in the same method. Most of those were relaxed by a learned potential and then loosely by DFT, which in a few left the potential's cell as it was.", "The energies of the metals with a U, and of O₂, F₂ and Cl₂, each have a shift that is fitted to measured formation enthalpies.", "A label such as Tl1 counts that element's sites, in the structure's order.", "The formation energy is relative to hcp Tl, Fe's fitted energy and Cl₂'s fitted energy.", "Our list of phases has no other structure of this formula, so none was compared.", "In our tests on five chlorides and bromides, the gap in r²SCAN with a U was up to 1.5 eV too narrow.", "r²SCAN+U+rVV10 can choose the wrong magnetic order, or give one to a crystal that really has none."], "structure": {"cell": {"a": 6.851, "c": 8.466}, "sites": [["Tl", "1a", 0, 0, 0], ["Tl", "2d", "1/3", "2/3", 0.3464], ["Fe", "2d", "1/3", "2/3", 0.8159], ["Cl", "3e", 0.5, 0, 0], ["Cl", "6i", 0.1693, 0.8307, 0.6752]], "relaxed_in": "r²SCAN+U+rVV10 (U = 2.5 eV on Fe)", "before_relaxation": {"source": "a calculated one from the Alexandria database", "space_group": "P-3m1", "cell": {"a": 7.034, "c": 8.789}, "sites": [["Tl", "1a", 0, 0, 0], ["Tl", "2d", "1/3", "2/3", 0.3108], ["Fe", "2d", "1/3", "2/3", 0.8092], ["Cl", "3e", 0.5, 0, 0], ["Cl", "6i", 0.1717, 0.8283, 0.682]]}}, "values": {"formation_energy_eV_per_atom": -1.135, "energy_above_hull_meV_per_atom": 0, "band_gap_eV": 2.15, "gap_is_direct": true, "least_direct_gap_eV": 2.15, "density_g_per_cm3": 5.04, "volume_Å3_per_atom": 24.58, "magnetic_order": "antiferromagnetic", "kind_of_order_is_decided_in_this_method": true, "net_moment_μB_per_formula_unit": 0.0, "formation_energy_with_spin_orbit_eV_per_atom": -1.093, "band_gap_with_spin_orbit_eV": 2.13, "dimensions_of_bonding": 3, "is_polar": false, "nearest_neighbours_Å": {"Fe–Cl": 2.28, "Tl–Cl": 3.4}, "neighbours": {"Tl1": "12 Cl (6 at 3.41 and 6 at 3.43 Å) [TlCl₁₂ cuboctahedron]", "Tl2": "12 Cl (3 at 3.40, 6 at 3.43 and 3 at 3.54 Å) [TlCl₁₂ cuboctahedron]", "Fe": "6 Cl (3 at 2.28 and 3 at 2.52 Å) [FeCl₆ octahedron, uneven bonds, angles 86 to 95°]", "Cl1": "2 Fe at 2.52 Å (180° apart) and 4 Tl (2 at 3.43 and 2 at 3.54 Å)", "Cl2": "1 Fe at 2.28 Å and 4 Tl (1 at 3.40, 1 at 3.41 and 2 at 3.43 Å)"}, "shortest_distances_of_other_pairs_Å": {"Tl–Fe": 3.97}, "lowest_mixture_of_other_formulas": [{"formula": "TlFeCl4", "space_group": "Pnna", "share_of_atoms": 0.643, "formation_energy_eV_per_atom": -1.114, "structure_is_by_analogy": true}, {"formula": "Tl2Cl3", "space_group": "Pnma", "share_of_atoms": 0.179, "formation_energy_eV_per_atom": -1.08, "structure_is_from": "the Materials Project"}, {"formula": "TlFeCl3", "space_group": "Pnma", "share_of_atoms": 0.179, "formation_energy_eV_per_atom": -1.23, "structure_is_by_analogy": true}], "energy_above_that_mixture_meV_per_atom": -7}, "notes_on_the_results": {"notes": ["Through its 12 Cl, Tl1 shares faces with 6 Tl and 6 Fe, and corners with 12 Tl. Through its 12 Cl, Tl2 shares faces with 6 Tl and 5 Fe, and corners with 12 Tl. Through its 6 Cl, Fe shares faces with 8 Tl, and corners with 3 Fe (Fe–Cl–Fe 180°).", "The crystal's strongest bonds, judged by their lengths, formed layers before its relaxation, and now form a three-dimensional network. A bond that joins them, Tl–Cl, has shortened from 3.81 to 3.40 Å.", "Occupations of the d shells' natural orbitals, out of 1 for each spin, with U = 2.5 eV on Fe: Fe, majority 1.00 × 3, 0.99 × 2 and minority 0.33 × 2, 0.10 × 3.", "The band gap is direct, at L."]}, "run_times": {"relaxation_and_ground_state": ["The learned potential PET-OMat, first guess at the structure, which DFT may not use (14 atoms): 14 s on 4 vCPUs (AMD EPYC).", "Our DFT code, r²SCAN+U+rVV10 single point, 6 runs (14 atoms): from 7 s (36 k-points, spin-polarised) to 19 s (48 k-points, spin-polarised, light settings) on 4 vCPUs, summing to 86 s.", "Our DFT code, r²SCAN+U+rVV10 single point, 6 runs (28 atoms, spin-polarised, light settings): from 6 s to 11 s (both of those: 24 k-points) on 16 vCPUs (AMD EPYC), summing to 48 s.", "Our DFT code, r²SCAN+U+rVV10 relaxation, 4 runs (14 atoms, spin-polarised): from 11 s (144 k-points, 2 steps) to 13 s (36 k-points, 7 steps) on 16 vCPUs (AMD EPYC), summing to 48 s.", "Our DFT code, r²SCAN+U+rVV10 single point with band energies, 2 runs (14 atoms, 144 k-points, spin-polarised): 8 s (bands at 5 k-points) and 11 s (bands at 24 k-points) on 16 vCPUs (AMD EPYC).", "Our DFT code, r²SCAN+U+rVV10 single point with band energies (14 atoms, 18 k-points, bands at 7 k-points, spin-polarised): 28 s on 4 vCPUs (Intel Xeon).", "Our DFT code, r²SCAN+U+rVV10+SOC single point with band energies (14 atoms, 18 k-points, bands at 7 k-points): 12 s on 16 vCPUs (AMD EPYC).", "Together these used 42 vCPU-minutes."]}}